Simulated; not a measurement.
{"formula": "ZrTa4Ir5", "space_group": "P4/mmm", "property": "optical response and colour of a metal", "method": {"name": "r²SCAN", "program": "dft", "known_error": "In our tests on 21 metals, its reflectance near 633 nm missed the measured one by 4 percentage points in the median, but by 19 to 28 in copper, TiN and AuAl₂, and in an earlier test by 38 in VN."}, "notes": ["The spectrum is that of independent particles, without local fields or spin–orbit coupling. The free electrons' damping isn't calculated, but taken as 0.1 eV. The transitions between bands are smeared by 0.1 eV, and their lifetimes, which would smooth peaks and dips, are left out.", "A reflectance is a flat surface's at normal incidence, and the colour is that of its mirror reflection in daylight. They and ε are means over polarisations. The film is free-standing and has that mean ε, and the sunlight is AM1.5G. The sphere is far smaller than the wavelength, and a value for a range is a mean over photon energy. The dip is the lowest clear local minimum from 390 to 750 nm, and its place is only rough.", "The lowest plasmon is taken as the first energy at which ε₁ rises through zero with an ε₂ under 2, or under 5 if that zero is sharp. The strongest peak of energy loss can lie far higher. Over 8 eV ε₁ often grazes zero, so the plasmon can be many eV wide, and another zero could have counted. Its energy hasn't been tested against measurement."], "values": {"unscreened_plasma_energy_of_free_electrons_eV": 6.59, "least_unscreened_plasma_energy_over_polarisations_eV": 5.86, "polarisation_of_plasmon_and_onset": "across c", "lowest_plasmon_eV": 14.2, "interband_onset_eV": null, "reflectance_percent": {"450 nm": 55, "550 nm": 51, "633 nm": 44, "650 nm": 43}, "permittivity_at_633_nm": {"ε1": 13, "ε2": 16}, "dip_in_reflectance": {"wavelength_nm": 730, "reflectance_percent": 38}, "interband_ε2": {"0.5 eV": 61, "0.75 eV": 23, "1 eV": 8.9, "1.25 eV": 6.7, "1.5 eV": 7.8, "2 eV": 16, "3 eV": 26, "5 eV": 14}, "colour_CIELAB": {"L*": 76, "a*": -3, "b*": -5, "C*": 5}, "sunlight_absorbed_by_an_opaque_piece_percent": 39, "daylight_through_a_10_nm_film_percent": 19, "width_of_hyperbolic_range_eV": 0.0, "absorption_of_a_small_sphere_in_water_um2_per_um3": {"400 to 700 nm": 8.7, "700 to 1350 nm": 8.3}, "mean_interband_ε2_from_800_to_2500_nm": 16}, "structure": {"cell": {"a": 2.906, "c": 19.143}, "sites": [["Zr", "1a", 0, 0, 0], ["Ta", "2g", 0, 0, 0.2016], ["Ta", "2g", 0, 0, 0.4007], ["Ir", "1d", 0.5, 0.5, 0.5], ["Ir", "2h", 0.5, 0.5, 0.1068], ["Ir", "2h", 0.5, 0.5, 0.3006]], "relaxed_in": "r²SCAN", "starting_structure": "a calculated one from the Alexandria database"}, "ground_state": {"method": "r²SCAN", "program": "dft", "energy_above_hull_meV_per_atom": 56, "magnetic_order": "none"}, "notes_on_the_results": {"notes": ["The free electrons' plasma energy is 6.59 eV (6.9 across c and 5.9 along c). The plasmon is given for light polarised across c, where the crystal conducts best. That polarisation's ε₁ first rises through zero at 1.48 eV, but with an ε₂ of 10 that is too damped to count as a plasmon. The lowest zero that is sharp, or has little loss, is the plasmon at 14.20 eV.", "Up to 8 eV, the mean ε₂ of the transitions between bands has a local peak of 28 at 2.8 eV. For light polarised across c, the ε₂ of the transitions between bands is already over 1 at 0.3 eV, the lowest energy that is looked at, so no onset is given. A clear window, in which it stays under 1 just above the plasmon, is looked for only where the plasmon lies under 5 eV.", "At 633 nm, depending on the polarisation, it reflects 47% across c and 38% along c, a contrast of 9 points.", "Between 0.5 and 5 eV, a small sphere of it in water absorbs with its most prominent peak at 1.51 eV, where its cross-section for each volume is 17 μm² per μm³ and ε is −5.0 + 6.4i for the polarisation that absorbs most. By 5 eV that cross-section has risen further, to 39. The sphere's plasmon needs ε₁ near −3.5 and a small ε₂.", "From 2.93 eV to 5.05 eV, ε₁ is negative for one polarisation and positive for another, and that is the widest of several such stretches. But to count as hyperbolic it has to be larger in size than ε₂ in both, and no such range is 0.05 eV wide. Within that stretch it comes nearest at 3.97 eV, where ε is −4.3 + 14i across c and 4.1 + 13i along c."]}, "run_times": {"this_property": ["r²SCAN single point with independent-particle optics (10 atoms, 484 k-points, 242-point k-mesh for the optics, 178 bands, k·p interpolation between the k-points): 5.7 min on 4 vCPUs (Intel Xeon)."]}}